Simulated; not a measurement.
{"formula": "Mg4ZnO5", "space_group": "C2/m", "property": "point defect", "of": {"defect": "Sm on Zn's site"}, "method": {"name": "r²SCAN supercell at one k-point, searched from several starting structures in PBEsol, corrected for its size, and set against HSE06's band edges, with the 4f electrons of Sm held in the core, as many as Sm³⁺ has", "program": "VASP 6.6.1, with our DFT code for the band edges and the permittivity, and pydefect 0.10.1 for the correction", "known_error": "This sort of defect wasn't checked systematically, but donors' levels deeper than 0.1 eV were 0.4 eV from measured ones on average, and anion vacancies' 0.6 eV; any level at which the 4f shell of Sm gains or loses an electron is missing, and so is any charge that needs one; formation energies were 0.5 eV off for Schottky and Frenkel pairs, nearly all in halides, and a like calculation of neutral oxygen vacancies was 0.8 eV off."}, "notes": ["Charges from +1 to −1 were calculated, in a supercell of 100 atoms whose images lie 9.9 Å apart. There, at one mean-value k-point, away from Γ, VASP relaxed eleven defect structures with PBEsol, and then, with r²SCAN, the best at each charge that the defect held. A relaxation stops, often at its first step in the second functional, once it is predicted to gain under 4 meV more in the first or 8 meV in the second, and that gain is counted. One that runs out of steps may have up to 50 meV left. The size correction (after Kumagai and Oba) uses a static permittivity of 11.5 to 12.3 by axis.", "The remaining notes are on the crystal's structure and ground state.", "The gap in r²SCAN is typically 20 to 30% too narrow, by our tests."], "caution": "Some of these results are doubtful; see the notes after them.", "values": {"host_band_gap_eV": 5.4, "stable_charges": [1, 0], "further_charges_may_be_stable": true, "transition_levels": [{"charges": "+1/0", "above_valence_band_eV": null, "below_conduction_band_eV": null}], "formation_energy_with_fermi_level_at_valence_band_top_eV": {"+1": -0.84, "0": null}, "formation_energy_with_fermi_level_in_mid_gap_eV": 1.86, "growth_for_these_energies": {"favours_the_defect": "most", "chemical_potentials_from_elements_at_0_K_eV": {"Sm": -4.41, "Zn": 0.0}, "in_equilibrium_with": ["the phases into which the crystal would decompose, in its place", "elemental Zn", "solid ZnO from the Materials Project", "solid Sm₂O₃ from the Materials Project"]}, "unpaired_electrons_outside_4f_shells": {"+1": 0, "0": 1}}, "structure": {"cell": {"a": 9.89, "b": 2.984, "c": 7.304, "beta": 119.53}, "sites": [["Mg", "4i", 0.2017, 0, 0.7996], ["Mg", "4i", 0.4016, 0, 0.602], ["Zn", "2a", 0, 0, 0], ["O", "2c", 0, 0, 0.5], ["O", "4i", 0.2013, 0, 0.303], ["O", "4i", 0.3974, 0, 0.1022]], "relaxed_in": "r²SCAN", "starting_structure": "a calculated one from the Alexandria database"}, "ground_state": {"method": "r²SCAN", "program": "our DFT code", "energy_above_hull_meV_per_atom": 18, "magnetic_order": "none"}, "notes_on_the_results": {"notes": ["Aligned by the mean electrostatic potential, HSE06's valence-band top lies 0.93 eV below r²SCAN's, and its conduction-band bottom 0.14 eV above r²SCAN's, whose gap is 4.33 eV with the supercell's settings. Unless it is said below, a deep level stays put while those edges move, so its depth changes by that edge's shift.", "It isn't known whether the defect can turn negative.", "At a charge of +1, it has 6 O at 2.26 Å, where Zn had 6 O at 2.13 Å. At a charge of 0 the defect has the localised electron. 34% of its orbital is on one Zn, with 16% on one Sm and 34% in all on four O nearby. The Zn's 6 bonds to O, of 2.09 to 2.23 Å, lengthen by between 0.04 and 0.22 Å.", "These energies put the crystal 18 meV per atom above its competing phases of other formulas, which is within the functional's error, so it is taken as level with them, which narrows the chemical potentials' range or fixes them.", "The following capture's numbers are only for information, and aren't settled, since the energy of one of its two charges isn't. At a charge of 0 the defect can capture a hole from the valence-band top, which frees 5.03 eV. The atoms then move, by 2.6 amu^½ Å in mass-weighted distance, and give 1.60 eV to phonons, so the emission peaks at 3.44 eV. Of that relaxation, 0.43 eV is the correction for the cell's size, mostly for the ions' polarisation beyond it. The motion and its forces are only those within the cell. By the forces that set off that motion, the phonons' mean energy is 63 meV, and so the Huang–Rhys factor is 25. That makes the band 0.75 eV wide at half its height in the cold, and 0.81 eV at 300 K. The two states' parabolas cross 1.8 eV up, which is the classical barrier to capture without light. Any error in HSE06's gap passes into these energies.", "The 4f electrons of Sm are held in the core, so any band edge, level or trapping that they would bring is left out. At a charge of −1 the extra electrons spread widely from each of the search's usual starting structures that settled in PBEsol, whose conduction band lies too low. So four distorted starting structures were relaxed again at a k-point where that band lies 1.10 eV higher. The lowest structure that kept those electrons localised was relaxed in r²SCAN at the usual k-point, and kept them there too.", "At a charge of 0 the electron is loosely trapped. In our tests such ones came out up to 1.1 eV deeper than in HSE06, so that charge's energy and levels aren't settled.", "These numbers aren't settled, and are only for information. With the Fermi level at the valence-band top, the formation energy came out at 4.20 eV at a charge of 0. A localised carrier's energy is from an orbital of the distorted cell without it, and moves with its band edge from r²SCAN to HSE06. Counted from the valence-band top, the runs put the level (+1/0) at 5.04 eV.", "With the Fermi level at the valence-band top, the formation energy is 10.61 eV at a charge of −1. By these runs that charge is never stable, and in a larger cell the defect may not keep it.", "O₂ is taken as no richer than at 1000 K and 1 bar, and all else is at 0 K. With the Fermi level less than 0.84 eV above the valence-band top its energy is below zero, so it would form until it had pushed the Fermi level back.", "Only the nearest neighbours are listed, so longer bonds may be left out. HSE06 often makes so wide a gap too narrow, by a few tenths of an eV or, in the widest, by over 2 eV, so levels may lie further from one edge or both than is given, and one just inside the true gap may be missed. The edges' error also passes into the formation energies of charged states, and of those with a shallow or localised carrier."]}, "run_times": {"this_property": ["Our DFT code, r²SCAN single point (10 atoms, 108 k-points): 5 s on 4 vCPUs (Intel Xeon 6975P-C).", "Our DFT code, HSE06 single point with band energies (10 atoms, 81 k-points, bands at 4 k-points): 25 s on 16 vCPUs (AMD EPYC).", "Our DFT code, r²SCAN single point with band energies (10 atoms, 225 k-points, bands at 4 k-points): 6 s on 4 vCPUs (AMD EPYC 9R45).", "Our DFT code, r²SCAN DFPT Γ-point phonons, permittivity and Born charges with their ground state (10 atoms, 108 k-points, further k-points of its own for the field's response): 68 s on 4 vCPUs (Intel Xeon Platinum 8488C).", "pydefect, finite-size charge corrections, 15 runs: 2 to 6 s each on 4 vCPUs (AMD EPYC), summing to 50 s.", "Its runs, timed or not, include those on the perfect crystal, and any on an element, but not those behind its hull of competing phases."]}}